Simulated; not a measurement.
{"formula": "KLi4NbO5", "space_group": "P-1", "property": "point defect", "of": {"defect": "O vacancy", "site": ["O", "2i", 0.424, 0.7125, 0.869]}, "method": {"name": "r²SCAN supercell at one k-point, searched from several starting structures in PBEsol, relaxed in VASP, given its energies by single points in our DFT code, corrected for its size, and set against HSE06's band edges", "program": "VASP 6.6.1 for the supercells' structures, with our DFT code for their energies, our DFT code for the band edges and the permittivity, our DFT code for the search for higher spins, and pydefect 0.10.1 for the correction", "known_error": "Seven anion vacancies' levels were 0.6 eV from measured ones on average; formation energies were 0.5 eV off for Schottky and Frenkel pairs, nearly all in halides, and a like calculation of neutral oxygen vacancies was 0.8 eV off. All those tests but the oxygen vacancies' had VASP's energies for the supercells, and not our DFT code's. For those energies the cells weren't relaxed again in our DFT code, which would usually change the energies only slightly. A capture's relaxation and emission peak are more sensitive to that."}, "notes": ["The remaining notes are on the crystal's structure and ground state.", "In a wide-gap oxide of Ti, V, Nb, Ta, Mo or W, the gap in r²SCAN is typically 0 to 15% below the measured edge of absorption, by our tests."], "structure": {"cell": {"a": 5.774, "b": 5.886, "c": 8.212, "alpha": 88.22, "beta": 79.08, "gamma": 60.74}, "sites": [["K", "2i", 0.1139, 0.237, 0.0829], ["Li", "2i", 0.0952, 0.6107, 0.4159], ["Li", "2i", 0.1603, -0.0018, 0.3788], ["Li", "2i", 0.3859, 0.6637, 0.1142], ["Li", "2i", 0.4079, 0.3956, 0.602], ["Nb", "2i", 0.3558, 0.9396, 0.6988], ["O", "2i", 0.0221, 0.8158, 0.2257], ["O", "2i", 0.2408, 0.7562, 0.553], ["O", "2i", 0.2799, 0.2351, 0.4659], ["O", "2i", 0.424, 0.7125, 0.869], ["O", "2i", 0.474, 0.1649, 0.7785]], "relaxed_in": "r²SCAN", "starting_structure": "a calculated one from the Materials Project"}, "values": {"host_band_gap_eV": 5.59, "stable_charges": null, "transition_levels": [{"charges": "+2/+1", "above_valence_band_eV": 3.3, "below_conduction_band_eV": 2.3}, {"charges": "+1/0", "above_valence_band_eV": 3.63, "below_conduction_band_eV": 1.96}, {"charges": "0/-1", "above_valence_band_eV": 4.95, "below_conduction_band_eV": 0.64}], "formation_energy_with_fermi_level_at_valence_band_top_eV": {"+2": -5.2, "+1": -1.91, "0": 1.73, "-1": 6.68}, "formation_energy_with_fermi_level_in_mid_gap_eV": 0.39, "growth_for_these_energies": {"favours_the_defect": "most", "chemical_potentials_from_elements_at_0_K_eV": {"O": -4.77}, "in_equilibrium_with": ["elemental K", "solid KLi₆NbO₆ from OQMD", "solid LiNbO₂ from the Materials Project"]}, "opposite_growth": {"chemical_potentials_from_elements_at_0_K_eV": {"O": -1.1}, "in_equilibrium_with": ["O₂ gas at 1000 K and 1 bar"], "adds_to_formation_energy_eV": 3.67}, "unpaired_electrons": {"+2": 0, "+1": 1, "0": 0, "-1": 1}, "capture_of_a_carrier": {"charge_before": 1, "captures": "hole", "zero_phonon_line_eV": 3.3, "relaxation_energy_eV": 1.31, "mean_phonon_energy_meV": 56, "huang_rhys_factor": 23.3, "classical_barrier_to_nonradiative_capture_eV": 0.76, "emission_peak_if_radiative_eV": 1.99, "emission_width_at_300_K_eV": 0.72}}, "ground_state": {"method": "r²SCAN", "program": "our DFT code", "energy_above_hull_meV_per_atom": 0, "magnetic_order": "none"}, "notes_on_the_results": {"notes": ["Charges from +2 to −2 were calculated, in a supercell of 88 atoms whose images lie 10.3 Å apart. There, at one mean-value k-point, away from Γ, VASP relaxed twelve defect structures with PBEsol, and then, with r²SCAN, the best at each charge that the defect held. A relaxation stops, often at its first step in the second functional, once it is predicted to gain under 4 meV more in the first or 8 meV in the second, and that gain is counted. One that runs out of steps may have up to 50 meV left. The size correction (after Kumagai and Oba) uses a static permittivity of 9.7 to 13.5 by axis. Of three sites it is on the one that is lowest at a charge of +2, by 0.06 and 0.16 eV in PBEsol. Its other charges were started only there, and on another site its levels may differ. Of the five sites that O has, only three were calculated.", "Aligned by the mean electrostatic potential, HSE06's valence-band top lies 0.75 eV below r²SCAN's, and its conduction-band bottom 0.38 eV above r²SCAN's, whose gap is 4.46 eV with the supercell's settings. Unless it is said below, a deep level stays put while those edges move, so its depth changes by that edge's shift.", "The formation energies and levels are from single points in our DFT code with r²SCAN, at the same k-point, on the structures that VASP relaxed: the perfect cell's and the defect's at charges of +2, +1, 0, −1 and −2. The elements' energies are our DFT code's too, as the chemical potentials are. The structures, the spins, the orbitals that decide which states count and the relaxation that follows a capture are VASP's. So are r²SCAN's own gap and band edges above, and the energy by which the perfect crystal traps a carrier, which therefore compares only roughly with the energies here.", "At a charge of +2, its nearest Nb (at first 1.86 Å away) moves about 0.55 Å outwards, and its 2 nearest Li (at first 1.95 to 2.01 Å away) move about 0.3 Å outwards. At a charge of +1, with one unpaired electron and 54% of the atoms' spin on one Nb, its nearest Nb (at first 1.86 Å away) moves about 0.3 Å outwards, and its 2 nearest Li (at first 1.95 to 2.01 Å away) move about 0.15 Å outwards. At a charge of 0, its nearest Nb (at first 1.86 Å away) moves about 0.05 Å inwards, and its 2 nearest Li (at first 1.95 to 2.01 Å away) move about 0.05 Å outwards. At a charge of −1, with one unpaired electron and 81% of the atoms' spin on one Nb, its nearest Nb (at first 1.86 Å away) moves about 0.05 Å inwards, and its 2 nearest Li (at first 1.95 to 2.01 Å away) move by under 0.05 Å on average.", "Where a closed shell's last filled and first empty orbitals lay close in energy and were at least partly localised, our DFT code relaxed it in r²SCAN both without spin and as a triplet. For the charge of −2, where they lay 0.10 eV apart, the triplet puts an electron into the conduction band, and so isn't counted as a state of the defect; its total energy is 0.36 eV lower than the closed shell's. With the true, wider gap the defect might hold such a triplet, so the spin at −2 is unsure in r²SCAN. No state with opposed spins and no net moment was sought.", "For the charge of −2 the higher spin is passed over only for how its spread carriers are counted. With the true, wider gap the defect might hold them otherwise than in r²SCAN, and that spin might then be the lower. So the energy at a charge of −2 turns on that, and isn't settled. That leaves the list of stable charges unsettled.", "At a charge of +1 the defect can capture a hole from the valence-band top, which frees 3.30 eV. The atoms then move, by 2.7 amu^½ Å in mass-weighted distance, and give 1.31 eV to phonons, so the emission peaks at 1.99 eV. Of that relaxation, 0.44 eV is the correction for the cell's size, mostly for the ions' polarisation beyond it. The motion and its forces are only those within the cell. By the forces that set off that motion, the phonons' mean energy is 56 meV, and so the Huang–Rhys factor is 23. That makes the band 0.64 eV wide at half its height in the cold, and 0.72 eV at 300 K. The two states' parabolas cross 0.76 eV up, which is the classical barrier to capture without light. Any error in HSE06's gap passes into these energies. Stiff modes rule the phonons' mean energy, so the Huang–Rhys factor is a lower bound. The hole is taken from its band's edge, though by this method it first traps itself in this crystal, by 0.76 eV, which would lower the zero-phonon line by as much. In our tests in GaN, this method's emission peaks were 0.15 to 0.9 eV too low.", "This method gives each carrier all of its band edge's move from r²SCAN to HSE06, or none of it, though a carrier may really take a part. Carriers in a wide orbital are given all of it, which raises the calculated state by 0.8 eV at a charge of −2, and may be too much. So the energy at a charge of −2 turns on that, and isn't settled.", "These numbers aren't settled, and are only for information. The charges that came out stable are +2, +1, 0 and −1. With the Fermi level at the valence-band top, the formation energy came out at 13.28 eV at a charge of −2.", "O₂ is taken as no richer than at 1000 K and 1 bar, and all else is at 0 K. With the Fermi level less than 2.60 eV above the valence-band top its energy is below zero, so it would form until it had pushed the Fermi level back.", "By this method, the last electron at a charge of −1 is bound hardly more deeply, if at all, than one that traps itself in the perfect crystal, which gains 0.87 eV with its self-interaction avoided. So it may belong or pass to the host, and that charge may not be stable. In such a compound of Nb, HSE06's gap may be too wide as well as too narrow, and the levels' depths err with it. The edges' error also passes into the formation energies of charged states, and of those with a shallow or localised carrier."]}, "run_times": {"this_property": ["Our DFT code, r²SCAN single point (22 atoms, 48 k-points): 10 s on 4 vCPUs (AMD EPYC).", "Our DFT code, HSE06 single point with band energies (22 atoms, 24 k-points, bands at 5 k-points): 2.1 min on 16 vCPUs (AMD EPYC).", "Our DFT code, r²SCAN single point with band energies (22 atoms, 75 k-points, bands at 4 k-points): 7 s on 16 vCPUs (AMD EPYC).", "Our DFT code, r²SCAN DFPT Γ-point phonons, permittivity and Born charges with their ground state (22 atoms, 48 k-points, further k-points of its own for the field's response): 42 s on 16 vCPUs (AMD EPYC).", "pydefect, finite-size charge corrections, 17 runs: 2 to 3 s each on 4 vCPUs (AMD EPYC), summing to 39 s.", "Our DFT code, r²SCAN relaxation of a supercell's atoms, to compare its spins, 2 runs (87 atoms, 1 k-point, 5 steps): 3.0 min (spin-polarised) and 3.4 min on 4 vCPUs (Intel Xeon).", "Our DFT code, r²SCAN single point, 6 runs (1 k-point): from 22 s (87 atoms) to 56 s (88 atoms) on 4 vCPUs (Intel Xeon), summing to 4.0 min.", "Its runs, timed or not, include those on the perfect crystal, and any on an element, but not those behind its hull of competing phases."]}}